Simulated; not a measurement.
{"formula": "La2Pt3Au4", "space_group": "Fmmm", "property": "Mössbauer parameters", "of": {"nucleus": "197Au"}, "method": {"name": "r²SCAN", "program": "dft", "known_error": "Those of linear gold(I) were 11 to 38% too small, and those of square-planar gold(III) up to 1.9 mm/s off, most of all where the measured one is near zero."}, "notes": ["Spin–orbit coupling is left out, which can move the gradients at and beside Pt and Au. In our tests it moved some heavy elements' by next to nothing, and Bi's in Bi₂Se₃ by over half.", "Where the asymmetry is near 1, the signs and Vzz's axis say little.", "The line was fitted to shifts from −1.47 to +2.45 mm/s, so one outside that range may be further off."], "values": {"sites": {"Au": {"isomer_shift_mm_per_s": null, "quadrupole_splitting_mm_per_s": -2.63, "Vzz_1e21_V_per_m2": -22.4, "asymmetry": 0.82, "Vzz_axis": "along its bonds to Au and Pt"}}}, "structure": {"cell": {"a": 5.493, "b": 9.349, "c": 14.06}, "sites": [["La", "8i", 0, 0, 0.3722], ["Pt", "4a", 0, 0, 0], ["Pt", "8e", 0.25, 0.25, 0], ["Au", "16m", 0, 0.1589, 0.1733]], "relaxed_in": "r²SCAN", "starting_structure": "a guess, made by putting other elements into another crystal's structure, and relaxing or resizing it with learned potentials"}, "ground_state": {"method": "r²SCAN", "program": "dft", "energy_above_hull_meV_per_atom": 3, "magnetic_order": "none"}, "notes_on_the_results": {"notes": ["The parameters are for atoms at rest. Velocities are for the γ ray of 77.3 keV. The splitting has the sign of eQVzz, for the ground level's tabulated quadrupole moment Q of +547 mb (Stone, IAEA, INDC(NDS)-0833, 2021).", "At Au the isomer shift comes out as +3.32 mm/s.", "By Löwdin's projections in the DFT code, Au's d orbitals hold 9.64 electrons, and dxy + dx²−y² − (dxz + dyz)/2 − dz² is +0.03, with z along the axis of Vzz. These counts move charge from anions to cations, so they compare only between sites with like neighbours, and to about 0.03 electron. A positive imbalance makes Vzz more positive, but uneven p orbitals, which aren't counted, often outweigh it.", "The isomer shift is against a source in Pt, from the density at the nucleus by a straight line that is fitted to the measured shifts of 12 sites. It misses those by nearly a fifth of their range, so the shift isn't given as a value."]}, "run_times": {"this_property": ["r²SCAN single point with electric field gradients (9 atoms, 2,160 k-points): 98 s on 4 vCPUs (Intel Xeon).", "r²SCAN single point with electric field gradients on a coarser k-mesh as a check (9 atoms, 1,080 k-points): 2.2 min on 4 vCPUs (Intel Xeon).", "r²SCAN single point (9 atoms, 480 k-points): 45 s on 4 vCPUs (AMD EPYC).", "Together these used 18 vCPU-minutes."]}}